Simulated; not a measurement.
{"formula": "Mn2Ir5GaB2", "space_group": "P4/mbm", "property": "orbital make-up of the electronic states", "method": {"name": "r²SCAN, with Löwdin's projections of the states", "program": "our DFT code", "known_error": "In our tests on 61 crystals, our DFT code and VASP agreed within 0.05 eV on a centre and 1 point on a share nine times in ten, but another choice of orbitals often changes a share by 10 to 60% of itself, and typically moves a centre by 0.1 eV, or by 0.3 for an early metal's d and 0.7 for a metal's p."}, "notes": ["Our DFT code projects the states on free atoms' orbitals, made orthogonal by Löwdin's method, and our own script averages over energy, so counts and shares are approximate.", "A shell's centre is the mean energy of the middle 80% of its filled states, over all its element's atoms, and its marks are the means around their 10% and 90% points. Its count includes its share of the bonds, so a formally empty shell has one too.", "Energies are from the Fermi level, and states are counted down to −12 eV, or −17 for Ga 4s, Ga 4p and B 2p. A shell may have gaps between its marks, so its centre is a mean and needn't be a level. Weight in a distant band can pull a mark far out, and the centre too.", "Densities of states are of both spins, and are converged to about 5%, except beside narrow peaks and in dips. Those at the Fermi level are averaged over about 0.1 eV, so beside a steep edge they take in its tail.", "The rest of the states lies in shells that aren't named, such as most elements' outer s, or in no orbital, as between the atoms. Most metals' empty p shells aren't projected on, so their neighbours' counts and shares take in part of that weight.", "These states are calculated without spin–orbit coupling, which would split Ir 5d.", "The remaining notes are on the crystal's structure and ground state.", "r²SCAN can give a metal moments that are too large, or that the real one lacks, and can choose the wrong order."], "structure": {"cell": {"a": 9.366, "c": 2.905}, "sites": [["Mn", "4g", 0.1768, 0.6768, 0], ["Ir", "2c", 0, 0.5, 0.5], ["Ir", "8j", 0.0713, 0.2141, 0.5], ["Ga", "2a", 0, 0, 0], ["B", "4g", 0.3736, 0.8736, 0]], "relaxed_in": "r²SCAN", "starting_structure": "a calculated one from the Alexandria database"}, "values": {"filled_shells": {"Mn 3d": {"electrons_per_atom": 5.5, "centre_eV": -2.84, "lower_mark_eV": -4.8, "upper_mark_eV": -0.9}, "Ir 5d": {"electrons_per_atom": 8.0, "centre_eV": -3.39, "lower_mark_eV": -6.6, "upper_mark_eV": -0.9}, "Ga 4s": {"electrons_per_atom": 1.1, "centre_eV": -8.05, "lower_mark_eV": -10.5, "upper_mark_eV": -4.2}, "Ga 4p": {"electrons_per_atom": 2.4, "centre_eV": -4.56, "lower_mark_eV": -8.5, "upper_mark_eV": -1.3}, "B 2p": {"electrons_per_atom": 2.6, "centre_eV": -5.52, "lower_mark_eV": -8.1, "upper_mark_eV": -1.9}}, "states_at_the_fermi_level_per_eV_per_atom": 0.23, "mean_states_per_eV_per_atom_in_ranges_from_the_fermi_level": {"−1.5 to 0 eV": 0.76, "−0.3 to 0 eV": 0.31, "0 to 0.3 eV": 0.18, "0 to 1.5 eV": 0.24}, "shares_at_the_fermi_level_percent": {"Ir 5d": 59, "Mn 3d": 14, "B 2p": 10, "Ga 4p": 5, "the rest": 12}, "states_at_the_fermi_level_per_eV_per_atom_of_its_element": {"Mn 3d": 0.16, "Ir 5d": 0.27, "Ga 4s": 0.011, "Ga 4p": 0.11, "B 2p": 0.12}}, "ground_state": {"method": "r²SCAN", "program": "our DFT code", "energy_above_hull_meV_per_atom": 0, "magnetic_order": "antiferromagnetic"}, "notes_on_the_results": {"notes": ["Within 1.5 eV of the Fermi level the density of states, per eV and atom and averaged over about 0.1 eV, is highest (1.12) at −1.20 eV. Within 1.5 eV of the Fermi level it is lowest (0.12) at +0.40 eV."]}, "run_times": {"this_property": ["Our DFT code, r²SCAN single point with density of states (40 atoms, 96 k-points, 588-point k-mesh for the density of states, spin-polarised): 6.2 min on 16 vCPUs (AMD EPYC)."]}}